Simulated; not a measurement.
{"material": "amorphous As₃₃Ge₁₃Te₅₄", "family": "chalcogenide glasses", "design": {"Ge": 13, "As": 33, "Sb": 0, "Si": 0, "Ga": 0, "chalcogens": {"Te": 100}}, "nominal_atomic_percent": {"As": 33, "Ge": 13, "Te": 54.0}, "method": "A learned potential (a NEP fitted to r²SCAN-D3) cooled 16 melts of about 400 atoms from 1400 K at 0.5 K/ps in LAMMPS. The melts were cooled under 0.1 GPa, which was then released. The densities and neighbours are the potential's, at 300 K, over the 16 that stayed amorphous. The mean coordination counts an atom's neighbours, which lie within 1.18 times the sum of the covalent radii. The neighbours are counted in the same way. The rest are means over small cells, which the potential quenched faster. r²SCAN-D3 in the DFT code relaxed the atoms without spin, in a cell whose volume the potential had set, and HSE06 was run on the result. A gap lies between a cell's highest filled and lowest empty levels at Γ. The gap without tail states leaves about four orbitals per hundred atoms out of each band. The formation energy is from the elements' crystals, with no correction. The quench is many orders of magnitude faster than any real melt's, and the glass has no hydrogen or pores, so a deposited film may be denser or lighter. This composition may crystallise or unmix when it is really melted. In tests r²SCAN-D3 lowered the potential's resting cells by 20 to 75 meV/atom, so the potential's structures are approximate.", "check_against_measurements": {"summary": "This method's density was compared with 44 bulk chalcogenide glasses. It was 5% low on average and 12% low at worst, and a change between any two was off by 4.4% (root mean square). Between like glasses of one series it did no better than keeping the volume of an atom constant. The error follows the composition, for a reason that is unchecked. Ge–As–Se glasses with at most 25% Ge and at least 60% Se were 6 to 10% too light and GeS₂ 12%, while selenides with 33 to 40% Ge were within 2%, glasses with Ga within about 3%, and tellurides 0 to 5% too light. The number density is the same quantity over the known mean mass, so it has the same errors. No deposited film was compared, and nor was any gap, formation energy or coordination number.", "properties": {"density": {"bar": "met", "least_change_taken_as_resolved": "13%"}, "number density": {"bar": "met", "least_change_taken_as_resolved": "13%"}}}, "density_g_per_cm3": {"mean": 5.22, "standard_error": 0.011}, "atoms_per_nm3": {"mean": 30.5, "standard_error": 0.063}, "mean_coordination": {"mean": 2.685, "standard_error": 0.006}, "formation_energy_ev_per_atom": {"mean": 0.089, "standard_error": 0.002}, "r2scan_gap_ev": {"mean": 0.504, "standard_error": 0.069}, "r2scan_gap_without_tail_states_ev": {"mean": 1.026, "standard_error": 0.021}, "hse06_gap_ev": {"mean": 0.743, "standard_error": 0.09}, "hse06_gap_without_tail_states_ev": {"mean": 1.365, "standard_error": 0.026}, "each_glass_density_g_per_cm3": [5.274, 5.192, 5.283, 5.255, 5.22, 5.184, 5.179, 5.259, 5.108, 5.217, 5.226, 5.197, 5.237, 5.24, 5.238, 5.212], "neighbours": {"As": {"As": {"number": 1.281, "distance_angstrom": 2.515}, "Ge": {"number": 0.388, "distance_angstrom": 2.492}, "Te": {"number": 1.367, "distance_angstrom": 2.671}}, "Ge": {"As": {"number": 0.984, "distance_angstrom": 2.492}, "Ge": {"number": 0.111, "distance_angstrom": 2.513}, "Te": {"number": 2.865, "distance_angstrom": 2.65}}, "Te": {"As": {"number": 0.836, "distance_angstrom": 2.671}, "Ge": {"number": 0.69, "distance_angstrom": 2.65}, "Te": {"number": 0.638, "distance_angstrom": 2.898}}}, "small_cells": {"asked": 6, "relaxed": 6, "with_hse06": 6, "whose_relaxation_ended_early": 0, "with_crystalline_order": 0}, "run_times": ["a learned potential's quench at 0.5 K/ps in LAMMPS, 4 melts to a run, 4 runs (400 atoms): 5,021 to 6,317 s each on 4 vCPUs (AMD EPYC).", "a learned potential's quench of 6 small cells in LAMMPS (79 atoms): 170 s on 4 vCPUs (AMD EPYC).", "r²SCAN-D3 relaxation, 6 runs (78 to 80 atoms): 179 to 498 s each on 16 vCPUs (AMD EPYC, Intel Xeon).", "r²SCAN-D3 single point, 6 runs (78 to 80 atoms): 12 to 29 s each on 16 vCPUs (Intel Xeon).", "HSE06 single point, 6 runs (78 to 80 atoms): 27 to 99 s each on 16 vCPUs (AMD EPYC, Intel Xeon)."]}